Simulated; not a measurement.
{"formula": "CrCoIr6", "space_group": "P-6m2", "property": "relaxed structure and formation energy", "method": {"name": "r²SCAN", "program": "dft", "known_error": "On magnetic metals in our tests, it missed measured formation enthalpies by 0.08 eV per atom and volumes by 2% on average. Its competing phases and elements may have used any of our builds. Put on one zero, their energies agreed within 0.13 meV per atom in nine of ten, but about one magnetic run in fifty ended in another state."}, "notes": ["A learned potential took the relaxation's first steps, and DFT finished it. No distortion of lower symmetry was looked for, except any that an order of spins or orbitals brings, so the crystal may be unstable against one.", "The values with spin–orbit coupling rest on a further run, with no atom moved and the spins started along c. All the others leave it out.", "The hull is built from a list of measured and predicted phases of these elements, in the same method. Most of those were relaxed by a learned potential and then loosely by DFT, which in a few left the potential's cell as it was.", "In our tests the cohesive energies of 22 transition metals missed by 0.4 eV per atom on average, and a compound carries its elements' errors in proportion.", "The states at the Fermi level are averaged over about 0.1 eV.", "A label such as Ir1 counts that element's sites, in the structure's order.", "The formation energy is relative to antiferromagnetic bcc Cr, ferromagnetic fcc Co (lower in r²SCAN than its usual form) and fcc Ir.", "Our list of phases has no other structure of this formula, so none was compared.", "r²SCAN puts the magnetic metals Cr, Fe and Co too low in energy beside many of their compounds, so one that has been made can seem unstable, most of all where that element is among its competing phases. In our tests, the formation energies of CoSb, Co₂P, Zr₂Co, HfCo₂, FeGe, FeSi and Cr₃Si lay about 0.1 to 0.2 eV per atom above measured ones, but those of Pt's alloys with Cr or Fe (CrPt₃, FePt, FePt₃ and Fe₃Pt) lay about as far below.", "r²SCAN can give a metal moments that are too large, or that the real one lacks, and can choose the wrong order."], "structure": {"cell": {"a": 5.412, "c": 4.307}, "sites": [["Cr", "1a", 0, 0, 0], ["Co", "1d", "1/3", "2/3", 0.5], ["Ir", "3j", 0.4975, 0.5025, 0], ["Ir", "3k", 0.8344, 0.1656, 0.5]], "relaxed_in": "r²SCAN", "before_relaxation": {"source": "a calculated one from the Open Quantum Materials Database", "space_group": "P-6m2", "cell": {"a": 5.433, "c": 4.304}, "sites": [["Cr", "1a", 0, 0, 0], ["Co", "1d", "1/3", "2/3", 0.5], ["Ir", "3j", 0.4965, 0.5035, 0], ["Ir", "3k", 0.8357, 0.1643, 0.5]]}}, "values": {"formation_energy_eV_per_atom": -0.079, "energy_above_hull_meV_per_atom": 57, "cohesive_energy_eV_per_atom": 6.45, "band_gap_eV": 0.0, "states_at_fermi_level_per_eV_per_atom": 0.75, "unenhanced_sommerfeld_coefficient_mJ_per_K2_per_mol_of_atoms": 1.77, "density_g_per_cm3": 19.22, "volume_Å3_per_atom": 13.66, "magnetic_order": "ferrimagnetic", "kind_of_order_is_decided_in_this_method": true, "net_moment_μB_per_formula_unit": 2.41, "formation_energy_with_spin_orbit_eV_per_atom": -0.082, "band_gap_with_spin_orbit_eV": 0.0, "states_at_fermi_level_with_spin_orbit_per_eV_per_atom": 0.78, "dimensions_of_bonding": 3, "is_polar": false, "nearest_neighbours_Å": {"Co–Ir": 2.65, "Cr–Ir": 2.65}, "neighbours": {"Cr": "12 Ir (6 at 2.65 and 6 at 2.71 Å) [anticuboctahedron]", "Co": "12 Ir (6 at 2.65 and 6 at 2.71 Å) [anticuboctahedron]", "Ir1": "2 Co at 2.65 Å, 8 Ir (6 at 2.67 and 2 at 2.75 Å) and 2 Cr at 2.71 Å [anticuboctahedron]", "Ir2": "2 Cr at 2.65 Å, 8 Ir (4 at 2.67, 2 at 2.69 and 2 at 2.72 Å) and 2 Co at 2.71 Å [anticuboctahedron]"}, "shortest_distances_of_other_pairs_Å": {"Cr–Co": 3.79}, "lowest_mixture_of_other_formulas": [{"formula": "CrIr7", "space_group": "Fm-3m", "share_of_atoms": 0.75, "formation_energy_eV_per_atom": -0.14, "structure_is_from": "Alexandria"}, {"formula": "CrIr3", "space_group": "Pm-3m", "share_of_atoms": 0.125, "formation_energy_eV_per_atom": -0.249, "structure_is_from": "the Materials Project"}, {"formula": "Co", "share_of_atoms": 0.125}], "energy_above_that_mixture_meV_per_atom": 57}, "run_times": {"relaxation_and_ground_state": ["The learned potential PET-OMat, first guess at the structure, which DFT may not use (8 atoms): 8 s on 4 vCPUs (AMD EPYC).", "r²SCAN single point, 10 runs (8 atoms): from 13 s (392 k-points, light settings) to 68 s (972 k-points, spin-polarised) on 4 vCPUs (Intel Xeon), summing to 5.5 min.", "r²SCAN single point, 9 runs (spin-polarised, light settings): from 9 s (16 atoms, 196 k-points) to 2.1 min (32 atoms, 96 k-points) on 16 vCPUs, summing to 7.3 min.", "r²SCAN relaxation, 3 runs (spin-polarised): from 17 s (8 atoms, 441 k-points, 5 steps) to 1.7 min (16 atoms, 192 k-points, 7 steps) on 16 vCPUs (Intel Xeon), summing to 2.4 min.", "r²SCAN single point with band energies (8 atoms, 972 k-points, bands at 166 k-points, spin-polarised): 43 s on 16 vCPUs (Intel Xeon).", "r²SCAN single point with density of states (8 atoms, 189 k-points, 1,512-point k-mesh for the density of states, spin-polarised): 34 s on 4 vCPUs (Intel Xeon).", "r²SCAN+SOC single point with density of states (8 atoms, 189 k-points, 1,512-point k-mesh for the density of states): 50 s on 16 vCPUs (Intel Xeon).", "Together these used 3.4 vCPU-hours."]}}